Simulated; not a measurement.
{"formula": "ThSi", "space_group": "Pnma", "property": "electric field gradients and quadrupole couplings", "method": {"name": "r²SCAN", "program": "dft", "known_error": "In our tests on 74 crystals, 83 quadrupole couplings of various elements lay typically 10% from the measured ones, and within 25% four times in five, though small ones can be far off."}, "notes": ["The gradients are for atoms at rest. Vzz is the tensor's principal value of largest size. A coupling is the size of eQVzz/h, for the isotope's tabulated quadrupole moment Q (Stone, IAEA, INDC(NDS)-0833, 2021).", "Spin–orbit coupling is left out, which can move the gradients at and beside Th. In our tests it moved some heavy elements' by next to nothing, and Bi's in Bi₂Se₃ by over half.", "We haven't compared a gradient at Th with measurement, so the known error doesn't cover it."], "caution": "Some of these results are doubtful; see the notes after them.", "values": {"sites": {"Th": {"Vzz_1e21_V_per_m2": 8.35, "asymmetry": 0.34, "Vzz_axis": "towards a neighbouring Si", "isotope": "229Th", "quadrupole_coupling_size_MHz": 628, "highest_NQR_line_MHz": 184}, "Si": {"Vzz_1e21_V_per_m2": -3.4, "asymmetry": 0.41}}}, "structure": {"cell": {"a": 7.99, "b": 4.127, "c": 5.917}, "sites": [["Th", "4c", 0.18, 0.25, 0.1236], ["Si", "4c", 0.0379, 0.25, 0.6262]], "relaxed_in": "r²SCAN", "starting_structure": "a measured one from the Crystallography Open Database"}, "ground_state": {"method": "r²SCAN", "program": "dft", "energy_above_hull_meV_per_atom": 0, "magnetic_order": "none"}, "notes_on_the_results": {"notes": ["At Si, a coarser mesh of k-points may change the gradient by up to a quarter, or by 0.04 × 10²¹ V/m² where it is small.", "The remaining notes are on the crystal's structure and ground state.", "Only estimates put some other structures of this formula higher, so one may still be lower. They rest partly on a stored DFT result in the DFT code's r²SCAN, and partly on a structure that a learned potential relaxed, and DFT didn't."]}, "run_times": {"this_property": ["r²SCAN single point with electric field gradients, 2 runs (8 atoms): 8 s (936 k-points) and 11 s (1,960 k-points) on 16 vCPUs (AMD EPYC)."]}}